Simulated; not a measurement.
{"guest": "Mg", "face": "Pt(111)", "about": "Mg in place of Pt, from the face inwards. That bears on whether it gathers at the face of a growing film of Pt, or is buried in it.", "method": "Plane-wave PAW DFT in VASP 6.6.1, with its usual datasets at 450 eV. rev-vdW-DF2 made the structures, from the proposals of the learned potential PET-MAD. RPBE, BEEF-vdW and r²SCAN+rVV10 are single points on those, with all lengths scaled to each one's own lattice. The face is an ideal one, in a small cell with no other defect, and energies are electronic unless they say otherwise. The slab is Pt42, 11.4 Å thick with its lowest 14 atoms held, in a cell of 0.47 nm² by 24.9 Å. Its k-mesh is 3×3 for structures and 5×5 for energies, which are extrapolated from a Gaussian smearing of 0.2 eV, and have a dipole correction. The slab's runs have no spin, and each state was tested for a magnet from one start in rev-vdW-DF2. Against rev-vdW-DF2's, lengths are +1.0% in RPBE, +1.1% in BEEF-vdW, -0.4% in r²SCAN+rVV10. The guest is counted from solid Mg, and the atom that it replaces from solid Pt.", "search": "One Pt atom was replaced in each of 3 of its planes. At each site, PET-MAD relaxed 32 starts up to 1.5 Å off the site, and DFT the lowest one or two that stayed within 2.4 Å of it and left the other atoms on theirs. Any structure in which whole planes of the film had slid was set aside, even if lower, since these values are for the unfaulted film. The guest may be lower between the atoms, on top of the face, or where a neighbour has filled the site, none of which is sought here, and nor is any barrier.", "known_errors": ["Our check against measurements, mostly quoted ones, had only lone atoms in pure metals, with no halogen and only two on a lattice site. It added the interstitials' zero-point energies. For the deepest H's energy against the enthalpy of solution in the bulk, in 14 cases (H), rev-vdW-DF2 was off by a mean 0.11 eV (24% of their mean size), and by 21% in the changes between them, which met our mark. The first figure is 42% in RPBE, 52% in BEEF-vdW and 23% in r²SCAN+rVV10. For the face's state against the deepest, beside the enthalpy of segregation, in 15 cases (C, S, Si and H), rev-vdW-DF2 was off by a mean 0.29 eV (23% of their mean size), and by 56% in the changes between them, which missed our mark. The first figure is 25% in RPBE, 25% in BEEF-vdW and 30% in r²SCAN+rVV10. Those on a lattice site were off by 0.70 eV (50%) and 0.75 eV (79%), against measurements that we had marked beforehand as weak.", "In random samples, the differences between a case's states and tops moved by a mean 0.01 eV (1% of their mean size) and at most 0.10 eV, in 174 cases, with two more k-points each way in rev-vdW-DF2. Lone atoms' formation energies then moved by a mean 0.01 eV (1% of their mean size) and at most 0.14 eV, in 171 cases. The Bader charges' grid wasn't tested.", "Our DFT code, a second code with its own datasets, differed on the energies between states and tops by a mean 0.02 eV (1% of their mean size) and at most 0.14 eV, in 122 cases, and in r²SCAN+rVV10 by a mean 0.02 eV (1% of their mean size) and at most 0.15 eV, in 122 cases. It didn't repeat the formation energies.", "On lattice sites, a larger slab moved those differences in rev-vdW-DF2 by a mean 0.11 eV (13% of their mean size) and at most 0.53 eV, in 18 cases, and the formation energies by a mean 0.09 eV (5% of their mean size) and at most 0.59 eV, in 20 cases.", "Between the atoms, a larger slab moved those differences in rev-vdW-DF2 by a mean 0.08 eV (4% of their mean size) and at most 0.37 eV, in 9 cases, and the formation energies by a mean 0.05 eV (4% of their mean size) and at most 0.20 eV, in 9 cases.", "With three times the starts, on the same potential, 1 of 119 states and 1 of 15 tops were new or over 0.05 eV lower."], "sites": [{"site_under_the_outermost_atoms_Å": 0.0, "the_guest_lies": "in the site", "formation_energy_eV": {"rev-vdW-DF2": -2.41, "RPBE": -2.18, "BEEF-vdW": -2.26, "r²SCAN+rVV10": -2.49, "range": "0.31 eV, 13% of their mean size", "signs": "agree"}, "energy_over_that_at_4.6_Å_eV": {"rev-vdW-DF2": 0.08, "RPBE": 0.28, "BEEF-vdW": 0.2, "r²SCAN+rVV10": 0.2, "range": "0.20 eV, 105% of their mean size", "signs": "agree"}, "in_rev-vdW-DF2": {"move_off_the_site_Å": 0.22, "height_over_the_clean_face's_outermost_atoms_Å": 0.22, "nearest_neighbours_Å": {"Pt": [2.81, 2.81, 2.81, 2.82, 2.82, 2.82, 2.93, 2.93, 2.93]}, "bader_charge_e": 1.54, "largest_move_of_a_film_atom_Å": 0.07, "it_and_its_neighbours_Å": "Mg 0.00 0.00 0.22; Pt 2.11 -1.84 -0.02; Pt -2.65 -0.91 -0.02; Pt 0.54 2.74 -0.02; Pt 2.67 0.89 -0.02; Pt -0.57 -2.76 -0.02; Pt -2.10 1.87 -0.02; Pt 1.05 1.20 -2.24; Pt -1.56 0.30 -2.24; Pt 0.52 -1.51 -2.24"}}, {"site_under_the_outermost_atoms_Å": 2.3, "the_guest_lies": "in the site", "formation_energy_eV": {"rev-vdW-DF2": -2.73, "RPBE": -2.7, "BEEF-vdW": -2.68, "r²SCAN+rVV10": -2.92, "range": "0.24 eV, 9% of their mean size", "signs": "agree"}, "energy_over_that_at_4.6_Å_eV": {"rev-vdW-DF2": -0.24, "RPBE": -0.23, "BEEF-vdW": -0.22, "r²SCAN+rVV10": -0.24, "range": "0.02 eV, 9% of their mean size", "signs": "agree"}, "in_rev-vdW-DF2": {"move_off_the_site_Å": 0.08, "height_over_the_clean_face's_outermost_atoms_Å": -2.22, "nearest_neighbours_Å": {"Pt": [2.74, 2.74, 2.74, 2.77, 2.77, 2.77, 2.78, 2.78, 2.78, 2.82, 2.82, 2.82]}, "bader_charge_e": 1.58, "largest_move_of_a_film_atom_Å": 0.07, "it_and_its_neighbours_Å": "Mg 0.00 0.00 -2.22; Pt -0.52 1.52 0.00; Pt 1.57 -0.31 0.00; Pt -1.06 -1.21 0.00; Pt 2.07 -1.83 -2.32; Pt 0.55 2.71 -2.32; Pt -2.62 -0.87 -2.33; Pt -2.07 1.85 -2.31; Pt -0.57 -2.72 -2.31; Pt 2.64 0.87 -2.31; Pt -1.56 0.31 -4.55; Pt 0.51 -1.51 -4.55; Pt 1.05 1.20 -4.55"}}, {"site_under_the_outermost_atoms_Å": 4.6, "the_guest_lies": "in the site", "formation_energy_eV": {"rev-vdW-DF2": -2.49, "RPBE": -2.47, "BEEF-vdW": -2.46, "r²SCAN+rVV10": -2.68, "range": "0.22 eV, 9% of their mean size", "signs": "agree"}, "in_rev-vdW-DF2": {"move_off_the_site_Å": 0.01, "height_over_the_clean_face's_outermost_atoms_Å": -4.57, "nearest_neighbours_Å": {"Pt": [2.75, 2.75, 2.75, 2.77, 2.77, 2.77, 2.77, 2.77, 2.77, 2.78, 2.78, 2.78]}, "bader_charge_e": 1.57, "largest_move_of_a_film_atom_Å": 0.04, "it_and_its_neighbours_Å": "Mg 0.00 0.00 -4.57; Pt 1.58 -0.31 -2.34; Pt -0.52 1.52 -2.34; Pt -1.06 -1.21 -2.34; Pt -1.56 0.31 -6.83; Pt 0.52 -1.51 -6.83; Pt 1.05 1.20 -6.83; Pt -0.55 -2.72 -4.58; Pt -2.08 1.83 -4.58; Pt 2.63 0.88 -4.58; Pt -2.63 -0.88 -4.59; Pt 0.55 2.72 -4.59; Pt 2.08 -1.84 -4.59"}}], "run_times": ["rev-vdW-DF2 single points on a crystal at several volumes in VASP, 2 runs (1 to 2 atoms): 353 to 495 s each on 16 vCPUs (AMD EPYC, Intel Xeon).", "RPBE single points on a crystal at several volumes in VASP, 2 runs (1 to 2 atoms): 21 to 32 s each on 16 vCPUs (AMD EPYC).", "BEEF-vdW single points on a crystal at several volumes in VASP, 2 runs (1 to 2 atoms): 449 to 467 s each on 16 vCPUs (AMD EPYC).", "r²SCAN+rVV10 single points on a crystal at several volumes in VASP, 2 runs (1 to 2 atoms): 132 to 168 s each on 16 vCPUs (AMD EPYC).", "a search with the learned potential PET-MAD, 4 runs (42 atoms): 27 to 43 s each on 16 vCPUs (AMD EPYC, Intel Xeon).", "rev-vdW-DF2 relaxation of a slab in VASP, with the learned potential PET-MAD choosing the steps, 5 runs (42 atoms): 323 to 921 s each on 16 vCPUs (AMD EPYC, Intel Xeon).", "rev-vdW-DF2 single point on a slab in VASP, with Bader's charges by critic2, 4 runs (42 atoms): 344 to 383 s each on 16 vCPUs (AMD EPYC, Intel Xeon).", "RPBE, BEEF-vdW and r²SCAN+rVV10 single points on a slab in VASP, 4 runs (42 atoms): 1,810 to 4,092 s each on 16 vCPUs (AMD EPYC).", "rev-vdW-DF2 test for spin in VASP, 4 runs (42 atoms): 726 to 4,707 s each on 16 vCPUs (AMD EPYC, Intel Xeon)."]}